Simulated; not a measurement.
{"formula": "BaAuZn2Ga", "space_group": "I4mm", "property": "plasma frequency and Fermi velocity", "method": {"name": "r²SCAN", "program": "The DFT code and BoltzTraP2 26.3.1", "known_error": "In our tests on 28 metals, its plasma frequencies missed the measured ones by 13% in the median and were mostly too high, most of all in the magnets Fe and FeSn, at 1.7 and 2.6 times the measured."}, "notes": ["BoltzTraP2 interpolated the bands from 180 irreducible k-points. The sums over the Fermi surface are at 300 K, without spin–orbit coupling. The plasma frequency is Drude's, unscreened. All electrons are taken to have one mean free path λ, which isn't calculated. Correlations that make electrons heavier are left out."], "values": {"plasma_frequency_eV": 4.1, "rms_fermi_velocity_1e5_m_per_s": 5.02, "resistivity_times_mean_free_path_1e-16_ohm_m2": 19.5, "lowest_plasma_frequency_eV": 4.01, "highest_plasma_frequency_eV": 4.29, "resistivity_times_mean_free_path_along_best_axis_1e-16_ohm_m2": 17.9, "resistivity_times_mean_free_path_along_worst_axis_1e-16_ohm_m2": 23.9}, "structure": {"cell": {"a": 4.58, "c": 10.596}, "sites": [["Ba", "2a", 0, 0, 0], ["Au", "2a", 0, 0, 0.3758], ["Zn", "4b", 0, 0.5, 0.2442], ["Ga", "2a", 0, 0, 0.6296]], "relaxed_in": "r²SCAN", "starting_structure": "a calculated one from the Open Quantum Materials Database"}, "ground_state": {"method": "r²SCAN", "program": "dft", "energy_above_hull_meV_per_atom": 37, "magnetic_order": "none"}, "notes_on_the_results": {"notes": ["The plasma frequency is 4.01 eV in the ab plane and 4.29 along c, with a root mean square of 4.10. On their own k-mesh, these sums have 0.57 states per eV and atom at the Fermi level.", "The resistivity times λ is 17.9 × 10⁻¹⁶ Ω m² in the ab plane and 23.9 along c, with a harmonic mean of 19.5."]}, "run_times": {"this_property": ["r²SCAN single point with band energies, 3 runs (5 atoms, 400 k-points): from 14 s (bands at 66 k-points) to 37 s (bands at 320 k-points) on 4 vCPUs (AMD EPYC), summing to 76 s.", "BoltzTraP2, band interpolation and Boltzmann transport, 2 runs (5 atoms, 4 bands): 10 s (66 irreducible k-points) and 12 s (180 irreducible k-points) on 4 vCPUs (Intel Xeon).", "Together these used 6.5 vCPU-minutes."]}}